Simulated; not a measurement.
{"formula": "Hf2Cr4Zn3C3", "space_group": "C2/c", "property": "relaxed structure and formation energy", "method": {"name": "r²SCAN", "program": "dft", "known_error": "On magnetic metals in our tests, it missed measured formation enthalpies by 0.08 eV per atom and volumes by 2% on average. Its competing phases and elements may have used any of our builds. Put on one zero, their energies agreed within 0.13 meV per atom in nine of ten, but about one magnetic run in fifty ended in another state."}, "notes": ["A learned potential took the relaxation's first steps, and DFT finished it. No distortion of lower symmetry was looked for, except any that an order of spins or orbitals brings, so the crystal may be unstable against one.", "The values with spin–orbit coupling rest on a further run, with no atom moved and the spins started along c. All the others leave it out.", "The hull is built from a list of measured and predicted phases of these elements, in the same method. Most of those were relaxed by a learned potential and then loosely by DFT, which in a few left the potential's cell as it was.", "In our tests the cohesive energies of 22 transition metals missed by 0.4 eV per atom on average, and a compound carries its elements' errors in proportion.", "The states at the Fermi level are averaged over about 0.1 eV.", "A label such as Cr1 counts that element's sites, in the structure's order.", "Our list of phases has no other structure of this formula, so none was compared.", "r²SCAN puts the magnetic metals Cr, Fe and Co too low in energy beside many of their compounds, so one that has been made can seem unstable, most of all where that element is among its competing phases. In our tests, the formation energies of CoSb, Co₂P, Zr₂Co, HfCo₂, FeGe, FeSi and Cr₃Si lay about 0.1 to 0.2 eV per atom above measured ones, but those of Pt's alloys with Cr or Fe (CrPt₃, FePt, FePt₃ and Fe₃Pt) lay about as far below.", "r²SCAN can give a metal moments that are too large, or that the real one lacks, and can choose the wrong order."], "values": {"formation_energy_eV_per_atom": -0.337, "energy_above_hull_meV_per_atom": 68, "cohesive_energy_eV_per_atom": 4.83, "band_gap_eV": 0.0, "states_at_fermi_level_per_eV_per_atom": 0.4, "unenhanced_sommerfeld_coefficient_mJ_per_K2_per_mol_of_atoms": 0.94, "density_g_per_cm3": 8.86, "volume_Å3_per_atom": 12.45, "magnetic_order": "antiferromagnetic", "kind_of_order_is_decided_in_this_method": true, "net_moment_μB_per_formula_unit": 0.0, "formation_energy_with_spin_orbit_eV_per_atom": -0.337, "band_gap_with_spin_orbit_eV": 0.0, "states_at_fermi_level_with_spin_orbit_per_eV_per_atom": 0.4, "dimensions_of_bonding": 3, "is_polar": false, "nearest_neighbours_Å": {"Cr–C": 1.97, "Hf–C": 2.25, "Zn–Zn": 2.59}, "neighbours": {"Hf": "3 C (2 at 2.25 and 1 at 2.26 Å), 8 Cr at 2.95 to 3.05 Å, 6 Zn at 3.05 to 3.27 Å and 2 Hf at 3.31 and 3.58 Å", "Cr1 and Cr2": "3 C at 1.97 to 2.00 Å, 5 Cr at 2.64 to 3.02 Å, 3 Zn at 2.68 to 2.70 Å and 4 Hf at 2.95 to 3.05 Å", "Zn1 and Zn2": "4 Zn at 2.59 to 2.60 Å, 4 Cr at 2.68 to 2.70 Å and 4 Hf at 3.05 to 3.27 Å", "C1 and C2": "4 Cr at 1.97 to 2.00 Å and 2 Hf at 2.25 to 2.26 Å [CCr₄Hf₂ octahedron, angles 83 to 99°]"}, "lowest_mixture_of_other_formulas": [{"formula": "CrZn2", "space_group": "P6_3/mmc", "share_of_atoms": 0.375, "formation_energy_eV_per_atom": -0.114, "structure_is_by_analogy": true}, {"formula": "HfC", "space_group": "Fm-3m", "share_of_atoms": 0.333, "formation_energy_eV_per_atom": -1.086, "structure_is_from": "the Materials Project"}, {"formula": "Cr3C2", "space_group": "Pnma", "share_of_atoms": 0.208, "formation_energy_eV_per_atom": -0.004, "structure_is_from": "the Materials Project"}, {"formula": "Cr", "share_of_atoms": 0.083}], "energy_above_that_mixture_meV_per_atom": 68}, "structure": {"cell": {"a": 8.967, "b": 5.172, "c": 13.234, "beta": 103.26}, "sites": [["Hf", "8f", 0.043, 0.0804, 0.8891], ["Cr", "8f", 0.1091, 0.4096, 0.076], ["Cr", "8f", 0.2278, 0.42, 0.4238], ["Zn", "4e", 0, 0.436, 0.25], ["Zn", "8f", 0.2413, 0.1565, 0.2516], ["C", "4c", 0.25, 0.25, 0], ["C", "8f", 0.0847, 0.2547, 0.5]], "relaxed_in": "r²SCAN", "before_relaxation": {"source": "a calculated one from the Open Quantum Materials Database", "space_group": "C2/c", "cell": {"a": 8.903, "b": 5.147, "c": 13.202, "beta": 103.22}, "sites": [["Hf", "8f", 0.0419, 0.0807, 0.8861], ["Cr", "8f", 0.1085, 0.4074, 0.0739], ["Cr", "8f", 0.2298, 0.422, 0.4262], ["Zn", "4e", 0, 0.4274, 0.25], ["Zn", "8f", 0.2456, 0.1604, 0.2513], ["C", "4c", 0.25, 0.25, 0], ["C", "8f", 0.0854, 0.2559, 0.5]]}}, "notes_on_the_results": {"notes": ["Through its 3 C, Hf shares edges with 1 Hf and 2 Cr, and corners with 1 Hf (Hf–C–Hf 180°) and 8 Cr. Through its 3 C, each Cr shares edges with 1 Hf and 2 Cr, and corners with 4 Hf and 5 Cr (Cr–C–Cr 96 to 180°). That count leaves out Zn.", "The formation energy is relative to hcp Hf, antiferromagnetic bcc Cr, hcp Zn and graphite."]}, "run_times": {"relaxation_and_ground_state": ["The learned potential PET-OMat, first guess at the structure, which DFT may not use (24 atoms): 12 s on 4 vCPUs (Intel Xeon).", "r²SCAN single point (24 atoms, 36 k-points, spin-polarised): 63 s on 4 vCPUs (Intel Xeon).", "r²SCAN single point, 60 runs: from 11 s (24 atoms, 192 k-points, light settings) to 13 min (24 atoms, 192 k-points, spin-polarised, light settings) on 16 vCPUs, summing to 2.9 h.", "r²SCAN relaxation, 4 runs (spin-polarised): from 72 s (24 atoms, 144 k-points, 5 steps) to 1.9 min (24 atoms, 147 k-points, 6 steps) on 16 vCPUs, summing to 6.3 min.", "r²SCAN single point (24 atoms, 192 k-points, spin-polarised, light settings): 2.3 min on 16 vCPUs (Intel Xeon).", "r²SCAN single point with band energies (24 atoms, 300 k-points, bands at 234 k-points, spin-polarised): 2.0 min on 16 vCPUs (AMD EPYC).", "r²SCAN single point with density of states (24 atoms, 72 k-points, 576-point k-mesh for the density of states, spin-polarised): 3.4 min on 16 vCPUs (Intel Xeon).", "r²SCAN+SOC single point with density of states (24 atoms, 72 k-points, 576-point k-mesh for the density of states): 4.0 min on 16 vCPUs (AMD EPYC).", "Together these used 51 vCPU-hours."]}}